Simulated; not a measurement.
{"formula": "Zr2InSb3", "space_group": "P-4m2", "property": "optical response and colour of a metal", "method": {"name": "r²SCAN", "program": "dft", "known_error": "In our tests on 21 metals, its reflectance near 633 nm missed the measured one by 4 percentage points in the median, but by 19 to 28 in copper, TiN and AuAl₂, and in an earlier test by 38 in VN."}, "notes": ["The spectrum is that of independent particles, without local fields or spin–orbit coupling. The free electrons' damping isn't calculated, but taken as 0.1 eV. The transitions between bands are smeared by 0.1 eV, and their lifetimes, which would smooth peaks and dips, are left out.", "A reflectance is a flat surface's at normal incidence, and the colour is that of its mirror reflection in daylight. They and ε are means over polarisations. The film is free-standing and has that mean ε, and the sunlight is AM1.5G. The sphere is far smaller than the wavelength, and a value for a range is a mean over photon energy.", "The lowest plasmon is taken as the first energy at which ε₁ rises through zero with an ε₂ under 2, or under 5 if that zero is sharp. The strongest peak of energy loss can lie far higher. Over 8 eV ε₁ often grazes zero, so the plasmon can be many eV wide, and another zero could have counted. Its energy hasn't been tested against measurement."], "values": {"unscreened_plasma_energy_of_free_electrons_eV": 3.72, "least_unscreened_plasma_energy_over_polarisations_eV": 1.88, "polarisation_of_plasmon_and_onset": "across c", "lowest_plasmon_eV": 16.02, "interband_onset_eV": null, "reflectance_percent": {"450 nm": 50, "550 nm": 46, "633 nm": 43, "650 nm": 44}, "permittivity_at_633_nm": {"ε1": 12, "ε2": 14}, "interband_ε2": {"0.5 eV": 33, "0.75 eV": 25, "1 eV": 19, "1.25 eV": 14, "1.5 eV": 13, "2 eV": 14, "3 eV": 24, "5 eV": 13}, "colour_CIELAB": {"L*": 73, "a*": -1, "b*": -5, "C*": 5}, "sunlight_absorbed_by_an_opaque_piece_percent": 50, "daylight_through_a_10_nm_film_percent": 24, "width_of_hyperbolic_range_eV": 0.0, "absorption_of_a_small_sphere_in_water_um2_per_um3": {"400 to 700 nm": 8.4, "700 to 1350 nm": 5.9}, "mean_interband_ε2_from_800_to_2500_nm": 20}, "structure": {"cell": {"a": 4.042, "c": 8.817}, "sites": [["Zr", "2g", 0, 0.5, 0.2691], ["In", "1a", 0, 0, 0], ["Sb", "1b", 0.5, 0.5, 0], ["Sb", "2g", 0, 0.5, 0.6188]], "relaxed_in": "r²SCAN", "starting_structure": "a calculated one from the Alexandria database"}, "ground_state": {"method": "r²SCAN", "program": "dft", "energy_above_hull_meV_per_atom": 43, "magnetic_order": "none"}, "notes_on_the_results": {"notes": ["The free electrons' plasma energy is 3.72 eV (4.4 across c and 1.9 along c). The plasmon is given for light polarised across c, where the crystal conducts best. That polarisation's ε₁ first rises through zero at 1.31 eV, but with an ε₂ of 15 that is too damped to count as a plasmon. The lowest zero that is sharp, or has little loss, is the plasmon at 16.02 eV.", "Up to 8 eV, the mean ε₂ of the transitions between bands has a local peak of 24 at 3.0 eV. For light polarised across c, the ε₂ of the transitions between bands is already over 1 at 0.3 eV, the lowest energy that is looked at, so no onset is given. A clear window, in which it stays under 1 just above the plasmon, is looked for only where the plasmon lies under 5 eV.", "At 633 nm, depending on the polarisation, it reflects 42% across c and 45% along c, a contrast of 3 points.", "Between 0.5 and 5 eV, a small sphere of it in water absorbs with its most prominent peak at 1.35 eV, where its cross-section for each volume is 7.3 μm² per μm³ and ε is 1.6 + 14i for the polarisation that absorbs most. By 5 eV that cross-section has risen further, to 38. The sphere's plasmon needs ε₁ near −3.5 and a small ε₂.", "From 0.3 eV, the lowest energy that is looked at, to 1.31 eV, ε₁ is negative for one polarisation and positive for another, and that is the widest of several such stretches. But to count as hyperbolic it has to be larger in size than ε₂ in both, and no such range is 0.05 eV wide. Within that stretch it comes nearest at 0.48 eV, where ε is −48 + 51i across c and 24 + 29i along c."]}, "run_times": {"this_property": ["r²SCAN single point with independent-particle optics (6 atoms, 432 k-points, 93 bands, k·p interpolation between the k-points): 69 s on 4 vCPUs (AMD EPYC)."]}}